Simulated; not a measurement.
{"material": "amorphous Nb₃₈Ti₂₈W₁₈Zr₁₆ oxide", "nominal_atomic_percent": {"Nb": 11.28, "O": 70.33, "Ti": 8.31, "W": 5.34, "Zr": 4.75}, "how_its_cells_were_made": "The learned potential PET-MAD-S 1.6 cooled 6 melts of about 100 atoms (starting temperature 3400 to 4000 K) at 76 to 88 K/ps, with its pressure corrected to DFT's, to 45% of their starting temperature, and then to 300 K in a few ps. VASP, in r²SCAN+rVV10 without spin, then relaxed each glass's atoms and volume at 0 K. Springs kept the hot anions from pairing. So fast a quench leaves more disorder than a real glass has, and the composition may really crystallise or unmix.", "cell": "Number 2 of 6. One cell's values scatter about the glass's.", "atoms_in_the_cell": {"Nb": 10, "O": 69, "Ti": 8, "W": 6, "Zr": 5}, "structure": {"method": "A learned potential's quench, last relaxed in r²SCAN+rVV10 by our DFT code.", "cubic_cell_side_angstrom": 10.944, "positions_angstrom": {"Nb": [[10.22, 5.16, 2.04], [0.37, 10.88, 6.56], [5.37, 0.01, 2.02], [3.97, 7.47, 2.95], [7.08, 1.06, 4.31], [4.35, 4.2, 4.34], [6.04, 1.56, 7.84], [0.14, 3.08, 9.93], [3.44, 1.98, 10.33], [1.99, 1.81, 4.75]], "O": [[8.57, 1.11, 0.02], [10.0, 6.05, 0.32], [3.67, 2.77, 5.32], [3.74, 6.03, 4.14], [6.16, 3.96, 4.02], [5.46, 8.0, 4.62], [7.64, 6.14, 3.76], [2.23, 4.86, 6.5], [7.7, 8.41, 10.06], [6.9, 3.24, 7.96], [2.29, 8.29, 3.52], [4.06, 5.37, 8.56], [5.75, 7.62, 2.13], [0.16, 1.2, 9.8], [5.32, 5.52, 6.14], [1.82, 3.32, 8.7], [9.78, 7.28, 8.69], [1.23, 3.46, 4.49], [0.14, 9.42, 5.44], [3.67, 3.8, 2.71], [0.58, 6.68, 5.23], [0.24, 10.03, 8.2], [9.92, 1.03, 7.05], [0.42, 9.69, 2.91], [4.22, 3.94, 10.79], [7.72, 5.44, 8.69], [6.98, 3.38, 10.79], [6.0, 7.81, 8.16], [6.72, 10.17, 3.37], [3.33, 6.56, 1.51], [2.54, 0.8, 3.28], [2.6, 0.63, 9.51], [6.65, 10.3, 0.77], [7.2, 1.76, 2.15], [9.17, 10.84, 2.27], [2.67, 9.04, 9.0], [0.78, 8.04, 10.54], [9.31, 8.61, 4.0], [10.38, 4.73, 9.12], [4.89, 10.62, 8.13], [8.54, 9.62, 7.87], [8.43, 4.13, 2.19], [1.58, 5.28, 10.3], [7.25, 0.69, 8.81], [6.21, 1.26, 5.99], [0.18, 0.91, 4.62], [10.67, 6.85, 2.69], [6.1, 6.14, 10.68], [10.35, 4.36, 6.74], [0.95, 4.54, 2.04], [8.03, 4.62, 6.06], [5.26, 1.16, 3.49], [1.89, 2.75, 0.25], [4.05, 8.1, 6.92], [7.46, 7.47, 6.32], [9.33, 2.65, 8.94], [4.45, 1.11, 0.7], [1.34, 6.57, 8.27], [9.91, 9.98, 10.5], [9.91, 4.75, 4.09], [2.04, 0.87, 6.42], [8.27, 2.55, 4.34], [2.03, 10.3, 0.86], [4.11, 9.58, 2.42], [4.64, 2.44, 8.83], [10.03, 3.27, 0.63], [8.47, 10.94, 4.98], [8.09, 8.29, 1.56], [4.96, 8.67, 10.31]], "Ti": [[8.55, 9.96, 0.8], [6.42, 7.81, 0.28], [0.45, 4.88, 5.46], [8.04, 8.04, 8.27], [8.8, 4.2, 7.95], [0.28, 7.98, 4.02], [9.92, 10.49, 3.9], [2.17, 10.06, 2.58]], "W": [[2.33, 5.04, 8.26], [8.03, 4.44, 4.33], [8.16, 2.62, 0.92], [5.66, 7.24, 6.29], [0.05, 6.61, 9.8], [4.39, 9.0, 8.61]], "Zr": [[1.12, 10.12, 10.06], [2.77, 4.64, 1.02], [5.88, 4.57, 9.46], [9.3, 0.41, 8.9], [7.41, 8.18, 3.49]]}}, "density": {"method": "The volume that VASP's r²SCAN+rVV10 gave after the learned potential's quench.", "known_error": "It was 4% from the measured density (root mean square) in 45 oxide glasses and dense films.", "g_per_cm3": 5.04}, "thermal_conductivity": {"method": "Calculated by the harmonic theory of Allen and Feldman, in r²SCAN+rVV10 without spin, by our plane-wave PAW DFT code. That relaxed the cell's atoms again at its volume, to 0.003 eV/Å, and found its force constants by perturbation theory, at 500 eV and Γ. They were interpolated to 4×4×4 wavevectors, with the long-ranged forces of the Born charges. A mode's diffusivity sums its couplings to the others by the heat flux, and we gave that sum's delta function a Gaussian's standard deviation of 1.2 meV, which is four spacings of the lower half of the modes. The modes have Bose–Einstein statistics, and the structure is frozen at every temperature. Anharmonicity, the long free paths of sound waves, any electrons' heat and a film's interfaces are left out.", "known_error": "It usually reads low, and it failed its check on films. For about 55 bulk oxide glasses at room temperature, it gave a median 0.8 of the measured value, and 0.65 to 1.1 for eight in ten. About a quarter of those were measured as diffusivities, which we multiplied by our own heat capacities. For 19 oxide and nitride films the median was 0.8 too, but that range was 0.5 to 1.6, and it predicted the changes between one laboratory's films no better than assuming none. In–Zn and In–Ga–Zn oxides read 0.45 to 0.75, and no oxide of Hf or Zr could be checked. Other temperatures are nearly unchecked, and the cold values can be much lower still, as Si₃N₄'s was at 100 K.", "at_300_k_w_per_m_k": 0.813, "along_x_y_and_z_at_300_k_w_per_m_k": [0.823, 0.775, 0.84], "by_temperature_w_per_m_k": {"100 K": 0.402, "150 K": 0.558, "200 K": 0.67, "250 K": 0.752, "300 K": 0.813, "400 K": 0.893, "500 K": 0.94, "600 K": 0.97}}, "dielectric_response": {"method": "Perturbation theory in r²SCAN+rVV10 by our DFT code, on a shifted 2×2×2 mesh, with the ions' part from the harmonic modes at Γ. One soft mode can dominate that part in a cell.", "known_error": "These weren't themselves checked against measurements. In 356 oxide cells both constants were a median 2% above those of a method in VASP, whose static constant erred by about 25% against measured oxides. That one was 1.6 to 1.8 times too high for five of nine films with much La or Zr, and only 0.4 to 0.6 of the four highest measured constants, those of Nb₂O₅, SrTa₂O₆, LaLuO₃ and a bismuth borate.", "electronic_dielectric_constant": 4.71, "static_dielectric_constant": 22.4, "mean_born_charges_e": {"Nb": 6.18, "O": -2.47, "Ti": 5.31, "W": 5.85, "Zr": 6.15}}, "run_times": ["r²SCAN+rVV10 relaxation, perturbation theory with a field and Allen–Feldman sums in our DFT code (98 atoms): 574 s on 16 vCPUs (AMD EPYC)."]}